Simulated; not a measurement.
{"formula": "RhPt2Ag", "space_group": "R-3m", "property": "orbital make-up of the electronic states", "method": {"name": "r²SCAN, with Löwdin's projections of the states", "program": "our DFT code", "known_error": "In our tests on 61 crystals, our DFT code and VASP agreed within 0.05 eV on a centre and 1 point on a share nine times in ten, but another choice of orbitals often changes a share by 10 to 60% of itself, and typically moves a centre by 0.1 eV, or by 0.3 for an early metal's d and 0.7 for a metal's p."}, "notes": ["Our DFT code projects the states on free atoms' orbitals, made orthogonal by Löwdin's method, and our own script averages over energy, so counts and shares are approximate.", "A shell's centre is the mean energy of the middle 80% of its filled states, over all its element's atoms, and its marks are the means around their 10% and 90% points. Its count includes its share of the bonds, so a formally empty shell has one too.", "Energies are from the Fermi level, and states are counted down to −12 eV. A shell may have gaps between its marks, so its centre is a mean and needn't be a level. Weight in a distant band can pull a mark far out, and the centre too.", "Densities of states are of both spins, and are converged to about 5%, except beside narrow peaks and in dips. Those at the Fermi level are averaged over about 0.1 eV, so beside a steep edge they take in its tail.", "The rest of the states lies in shells that aren't named, such as most elements' outer s, or in no orbital, as between the atoms. Most metals' empty p shells aren't projected on, so their neighbours' counts and shares take in part of that weight.", "These states are calculated without spin–orbit coupling, which would split Pt 5d.", "The remaining notes are on the crystal's structure and ground state.", "The magnetic orders were compared without spin–orbit coupling, which is strong on Rh, and can change which is lowest.", "r²SCAN can give a metal moments that are too large, or that the real one lacks, and can choose the wrong order."], "values": {"filled_shells": {"Rh 4d": {"electrons_per_atom": 8.2, "centre_eV": -2.71, "lower_mark_eV": -5.4, "upper_mark_eV": -0.4}, "Pt 5d": {"electrons_per_atom": 9.0, "centre_eV": -3.35, "lower_mark_eV": -5.9, "upper_mark_eV": -0.8}, "Ag 4d": {"electrons_per_atom": 9.8, "centre_eV": -4.59, "lower_mark_eV": -6.3, "upper_mark_eV": -2.6}}, "states_at_the_fermi_level_per_eV_per_atom": 1.11, "mean_states_per_eV_per_atom_in_ranges_from_the_fermi_level": {"−1.5 to 0 eV": 1.09, "−0.3 to 0 eV": 1.11, "0 to 0.3 eV": 1.06, "0 to 1.5 eV": 0.57}, "shares_at_the_fermi_level_percent": {"Pt 5d": 47, "Rh 4d": 44, "Ag 4d": 2, "the rest": 7}, "states_at_the_fermi_level_per_eV_per_atom_of_its_element": {"Rh 4d": 1.94, "Pt 5d": 1.05, "Ag 4d": 0.092}}, "structure": {"cell": {"a": 2.76, "c": 27.851}, "sites": [["Rh", "3a", 0, 0, 0], ["Pt", "6c", 0, 0, 0.2531], ["Ag", "3b", 0, 0, 0.5]], "relaxed_in": "r²SCAN", "starting_structure": "a calculated one from the Alexandria database"}, "ground_state": {"method": "r²SCAN", "program": "our DFT code", "energy_above_hull_meV_per_atom": 50, "magnetic_order": "ferromagnetic"}, "notes_on_the_results": {"notes": ["Within 1.5 eV of the Fermi level the density of states, per eV and atom and averaged over about 0.1 eV, is highest (1.22) at −0.30 eV. Within 1.5 eV of the Fermi level it is lowest (0.27) at the upper end of that range.", "The remaining notes are on the crystal's structure and ground state.", "Spin–orbit coupling takes the ground state's largest spin moment from 0.72 to 0.43 μB."]}, "run_times": {"this_property": ["Our DFT code, r²SCAN single point with density of states, 2 runs (4 atoms, 27×27×27 k-mesh for the density of states, spin-polarised): 79 s (15×15×15 k-mesh) and 1.9 min (22×22×22 k-mesh) on 16 vCPUs."]}}